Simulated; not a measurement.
{"formula": "Sc4Co2PtZn", "space_group": "R-3m", "property": "electric field gradients and quadrupole couplings", "method": {"name": "r²SCAN", "program": "dft", "known_error": "These runs use the DFT code's usual PAW data, as the ground state did."}, "notes": ["The gradients are for atoms at rest. Vzz is the tensor's principal value of largest size. A coupling is the size of eQVzz/h, for the isotope's tabulated quadrupole moment Q (Stone, IAEA, INDC(NDS)-0833, 2021). A site's number counts its element's sites in the structure's order.", "Spin–orbit coupling is left out, which can move the gradients at and beside Pt. In our tests it moved some heavy elements' by next to nothing, and Bi's in Bi₂Se₃ by over half.", "We haven't compared a gradient at Pt with measurement, so the known error doesn't cover it.", "The gradients are those of the magnetic state, whose order, uneven filling of the orbitals or slight distortion can give a site a gradient or an asymmetry that the structure's symmetry forbids. Where it makes a site's atoms differ, the largest is given. An NQR line leaves out the hyperfine field of that order, which would split it.", "The remaining notes are on the crystal's structure and ground state.", "r²SCAN puts the magnetic metals Cr, Fe and Co too low in energy beside many of their compounds, so one that has been made can seem unstable, most of all where that element is among its competing phases.", "r²SCAN can give a metal moments that are too large, or that the real one lacks, and can choose the wrong order."], "caution": "Some of these results are doubtful; see the notes after them.", "values": {"sites": {"Sc1": {"Vzz_1e21_V_per_m2": -0.88, "asymmetry": 0.22, "isotope": "45Sc", "quadrupole_coupling_size_MHz": 4.7, "highest_NQR_line_MHz": 1.0}, "Sc2": {"Vzz_1e21_V_per_m2": 0.86, "asymmetry": 0.11, "isotope": "45Sc", "quadrupole_coupling_size_MHz": 4.59, "highest_NQR_line_MHz": 0.983}, "Co": {"Vzz_1e21_V_per_m2": -0.55, "asymmetry": 0.4, "isotope": "59Co", "quadrupole_coupling_size_MHz": 5.57, "highest_NQR_line_MHz": 1.17}, "Pt": {"Vzz_1e21_V_per_m2": -2.75, "asymmetry": 0.47, "Vzz_axis": "at 67° to its shortest bond (to Sc)"}, "Zn": {"Vzz_1e21_V_per_m2": -0.86, "asymmetry": 0.88, "isotope": "67Zn", "quadrupole_coupling_size_MHz": 2.55, "highest_NQR_line_MHz": 0.688}}}, "structure": {"cell": {"a": 4.567, "c": 22.469}, "sites": [["Sc", "6c", 0, 0, 0.1241], ["Sc", "6c", 0, 0, 0.3745], ["Co", "6c", 0, 0, 0.2494], ["Pt", "3a", 0, 0, 0], ["Zn", "3b", 0, 0, 0.5]], "relaxed_in": "r²SCAN", "starting_structure": "a calculated one from the Alexandria database"}, "ground_state": {"method": "r²SCAN", "program": "dft", "energy_above_hull_meV_per_atom": 21, "magnetic_order": "antiferromagnetic"}, "notes_on_the_results": {"notes": ["By Löwdin's projections in the DFT code, Pt's d orbitals hold 8.97 electrons, and dxy + dx²−y² − (dxz + dyz)/2 − dz² is 0.00, with z along the axis of Vzz. These counts move charge from anions to cations, so they compare only between sites with like neighbours, and to about 0.03 electron. A positive imbalance makes Vzz more positive, but uneven p orbitals, which aren't counted, often outweigh it.", "The gradient at Pt is what is left of large parts that cancel.", "At Sc1, Sc2, Co and Zn, a coarser mesh of k-points may change the gradient by up to a quarter, or by 0.04 × 10²¹ V/m² where it is small.", "Where the asymmetry is near 1, Vzz's sign and axis say little."]}, "run_times": {"this_property": ["r²SCAN single point with electric field gradients (16 atoms, 768 k-points, spin-polarised): 1.9 min on 16 vCPUs (Intel Xeon).", "r²SCAN single point with electric field gradients on a coarser k-mesh as a check (16 atoms, 384 k-points, spin-polarised): 66 s on 16 vCPUs (Intel Xeon).", "r²SCAN single point (16 atoms, 432 k-points, spin-polarised): 73 s on 16 vCPUs (AMD EPYC).", "Together these used 68 vCPU-minutes."]}}